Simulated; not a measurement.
{"formula": "K2CeCu2Se4", "space_group": "C2/m", "property": "electric field gradients and quadrupole couplings", "method": {"name": "r²SCAN+rVV10", "program": "dft", "known_error": "In our tests on 74 crystals, 83 quadrupole couplings of various elements lay typically 10% from the measured ones, and within 25% four times in five, though small ones can be far off."}, "notes": ["The gradients are for atoms at rest. Vzz is the tensor's principal value of largest size. A coupling is the size of eQVzz/h, for the isotope's tabulated quadrupole moment Q (Stone, IAEA, INDC(NDS)-0833, 2021). A site's number counts its element's sites in the structure's order.", "Spin–orbit coupling is left out, which can move the gradients at and beside Ce. In our tests it moved some heavy elements' by next to nothing, and Bi's in Bi₂Se₃ by over half.", "The remaining notes are on the crystal's structure and ground state.", "r²SCAN leaves the 4f electron of trivalent Ce at the Fermi level, which can make an insulator a metal. A partly filled 4f shell has several states in r²SCAN, and a calculation can end in one that is up to 0.1 eV per atom above the lowest.", "r²SCAN+rVV10 puts Cu's and Ag's filled d levels too high, so such a compound's gap is typically 0.6 to 1.1 eV too narrow, and can close."], "caution": "Some of these results are doubtful; see the notes after them.", "structure": {"cell": {"a": 14.856, "b": 4.088, "c": 7.779, "beta": 109.84}, "sites": [["K", "4i", 0.1358, 0, 0.5625], ["Ce", "2a", 0, 0, 0], ["Cu", "4i", 0.3192, 0, 0.0117], ["Se", "4i", 0.2025, 0, 0.18], ["Se", "4i", 0.4786, 0, 0.2418]], "relaxed_in": "r²SCAN+rVV10", "starting_structure": "a calculated one, made by putting other elements into a structure from the Materials Project or the Crystallography Open Database and relaxing it with the learned potential PET-OMat"}, "values": {"sites": {"K": {"Vzz_1e21_V_per_m2": -0.76, "asymmetry": 0.18, "isotope": "39K", "quadrupole_coupling_size_MHz": 1.11, "highest_NQR_line_MHz": 0.559}, "Ce": {"Vzz_1e21_V_per_m2": null}, "Cu": {"Vzz_1e21_V_per_m2": 1.18, "asymmetry": 0.87, "Vzz_axis": "at 32° to its shortest bond (to Se)", "isotope": "63Cu", "quadrupole_coupling_size_MHz": 6.3, "highest_NQR_line_MHz": 3.52}, "Se1": {"Vzz_1e21_V_per_m2": -10.2, "asymmetry": 0.19}, "Se2": {"Vzz_1e21_V_per_m2": 8.83, "asymmetry": 0.07}}}, "ground_state": {"method": "r²SCAN+rVV10", "program": "dft", "energy_above_hull_meV_per_atom": 0, "magnetic_order": "none"}, "notes_on_the_results": {"notes": ["In 10²¹ V/m², Vzz comes out as +5.49 (asymmetry 0.60) at Ce. That isn't given as a value, since the f shell may be partly filled, and this calculation can't be relied on for which of its orbitals are filled.", "By Löwdin's projections, Cu's d orbitals hold 9.78 electrons, and dxy + dx²−y² − (dxz + dyz)/2 − dz² is +0.03, with z along the axis of Vzz. These counts move charge from anions to cations, so they compare only between sites with like neighbours, and to about 0.03 electron. A positive imbalance makes Vzz more positive, but uneven p orbitals, which aren't counted, often outweigh it.", "Where the asymmetry is near 1, Vzz's sign and axis say little.", "The remaining notes are on the crystal's structure and ground state.", "Its Ce comes out tetravalent, with no moment, which is doubtful in a compound without N, O, F or Cl: in our tests Ce was trivalent in all 30 such compounds that had a gap and a measured structure, though most of their formulas ask for that. So the real crystal, if it exists, may have moments on Ce, and then a narrower gap or none, whatever the method's usual error."]}, "run_times": {"this_property": ["r²SCAN+rVV10 single point with electric field gradients (9 atoms, 200 k-points): 22 s on 16 vCPUs (Intel Xeon).", "r²SCAN+rVV10 single point (9 atoms, 200 k-points): 20 s on 16 vCPUs (Intel Xeon).", "Together these used 11 vCPU-minutes."]}}